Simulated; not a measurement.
{"formula": "TbVO4", "space_group": "I4_1/amd", "property": "relaxed structure and ground state", "method": {"name": "vdW-DF-cx", "program": "VASP 6.6.1", "in_general": "The crystal is relaxed with density functional theory in VASP, a plane-wave PAW code, using vdW-DF-cx, a nonlocal van der Waals functional, with spin. DFT starts from a learned potential's guess (PET-MAD or PET-OMat) where that lies near the starting structure, and from the starting structure too where the guess goes far. A few collinear magnetic orders are tried wherever a moment survives, and the relaxation keeps the starting symmetry unless such an order lowers it. All this is at 0 K, for perfectly ordered crystals, without zero-point energy, spin–orbit coupling or a Hubbard U. VASP gives the energies, forces and stresses, and our own optimiser moves the atoms and the cell, with the stress corrected for the finite cutoff.", "caveats": ["Holding 4f in the core can leave false steps in formation energy against La and Lu, which keep it in the valence. We haven't measured them in vdW-DF-cx. A frozen 4f shell overstates the lanthanides' contraction. In our r²SCAN tests against measured cells, insulators' volumes were typically 2% too large with Pr or Nd and 1 to 2% too small with Dy to Tm, against 0.5% too large with Y, La or Lu.", "Tb's filled 4f level can really lie above the anions' bands, and narrow the gap greatly. Tb₂O₃'s measured optical gap is 3.8 eV (quoted by Gillen et al., arXiv:1208.0503), while in our test HSE06 gave 5.1 with that shell frozen.", "Our PAW files hold the 4f electrons of Tb in the core, as those of a trivalent ion, so its 4f moments and levels are left out unless a method treats that shell by name."]}, "notes": ["Tb is calculated as trivalent, with its 4f electrons held in the core, so their moment and levels are left out."], "structure": {"origin_choice": 2, "cell": {"a": 7.152, "c": 6.277}, "sites": [["Tb", "4a", 0, 0.75, 0.125], ["V", "4b", 0, 0.25, 0.375], ["O", "16h", 0, 0.0659, 0.2008]], "relaxed_in": "vdW-DF-cx", "starting_structure": "a measured one from the Crystallography Open Database", "before_relaxation": {"space_group": "I4_1/amd", "origin_choice": 2, "cell": {"a": 7.177, "c": 6.329}, "sites": [["Tb", "4a", 0, 0.75, 0.125], ["V", "4b", 0, 0.25, 0.375], ["O", "16h", 0, 0.065, 0.201]]}}, "values": {"volume_Å3_per_atom": 13.38, "density_g_per_cm3": 5.67, "formation_energy_eV_per_atom": -3.145, "band_gap_eV": 2.93, "least_direct_gap_eV": 2.93, "magnetic_order_without_4f_moments": "none"}, "measured": ["Measured at an unlisted temperature: a = 7.177 Å and c = 6.329 Å (Fuess and Kallel, Journal of Solid State Chemistry 5, 11, 1972; COD 1526059). The relaxed volume is 1.5% smaller. In the measured cell, the relaxed fractional coordinates put every atom within 0.01 Å of its measured place."], "notes_on_the_results": {"notes": ["Relaxed TbVO₄: space group I4_1/amd, 12 atoms in the primitive cell, 13.38 Å³ per atom, 5.67 g/cm³", "Neighbours: Tb has 8 O (4 at 2.31 and 4 at 2.43 Å) [distorted TbO₈ triangular dodecahedron]. V has 4 O at 1.71 Å [VO₄ tetrahedron, angles 101 to 114°]. O has 1 V at 1.71 Å and 2 Tb at 2.31 and 2.43 Å. The shortest Tb–V distance is 3.14 Å, Tb–Tb 3.90 Å and V–V 3.90 Å.", "Formation energy: −3.145 eV per atom, from hcp Tb (space group P6_3/mmc), bcc V (space group Im-3m) and O₂ molecules.", "Holding 4f in the core can leave false steps in formation energy against La and Lu, which keep it in the valence. We haven't measured them in vdW-DF-cx. A frozen 4f shell overstates the lanthanides' contraction. In our r²SCAN tests against measured cells, insulators' volumes were typically 2% too large with Pr or Nd and 1 to 2% too small with Dy to Tm, against 0.5% too large with Y, La or Lu. Tb's filled 4f level can really lie above the anions' bands, and narrow the gap greatly. Tb₂O₃'s measured optical gap is 3.8 eV (quoted by Gillen et al., arXiv:1208.0503), while in our test HSE06 gave 5.1 with that shell frozen.", "Magnetism: no moments survive from a start with parallel spins. Tb's 4f moment is left out, since its 4f electrons are held in the core.", "Band gap (vdW-DF-cx): 2.93 eV, direct, at Γ."]}, "run_times": {"this_calculation": ["VASP, vdW-DF-cx single point, 2 runs (12 atoms): 40 s (3×3×3 k-mesh, spin-polarised, light settings) and 1.7 min (5×5×5 k-mesh) on 16 vCPUs (AMD EPYC).", "The learned potential PET-OMat, finite-difference Hessian to precondition DFT's relaxation (12 atoms): 13 s on 4 vCPUs (AMD EPYC).", "VASP, vdW-DF-cx relaxation (12 atoms, 3×3×3 k-mesh, 3 steps): 79 s on 16 vCPUs (AMD EPYC).", "VASP, vdW-DF-cx single point with band energies (12 atoms, 4×4×4 k-mesh, bands at 79 k-points): 2.4 min on 16 vCPUs (AMD EPYC).", "Together these used 97 vCPU-minutes."]}}